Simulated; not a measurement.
{"formula": "LaMg2Ni9", "space_group": "R-3m", "property": "magnetic moments under pressure", "method": {"name": "r²SCAN, from cells of slightly less and more volume with the shape and atoms relaxed, at 0 K", "program": "dft", "known_error": "In our tests of r²SCAN on three strongly magnetic metals, the net moment's fall with pressure was within 12% of the measured one in two of them, but three times too small in YFe₂, and in 29 crystals whose d ln m/d ln V was 1 or more, another meta-GGA found no magnetic order in half, and typically differed by a factor of two in the rest."}, "caution": "The crystal's structure or ground state is in some doubt; see the notes after the results.", "values": {"log_moment_slope_with_log_volume": 1.44, "hydrostatic_bulk_modulus_GPa": 140}, "structure": {"cell": {"a": 4.866, "c": 23.522}, "sites": [["La", "3a", 0, 0, 0], ["Mg", "6c", 0, 0, 0.1451], ["Ni", "3b", 0, 0, 0.5], ["Ni", "6c", 0, 0, 0.3337], ["Ni", "18h", 0.1652, 0.8348, 0.248]], "relaxed_in": "r²SCAN", "starting_structure": "a measured one from the Crystallography Open Database"}, "ground_state": {"method": "r²SCAN", "program": "dft", "energy_above_hull_meV_per_atom": 8, "magnetic_order": "ferromagnetic"}, "notes_on_the_results": {"notes": ["With 2% less and more volume (steps of 0.02 in ln V), and the shape and atoms relaxed, in the same magnetic order, the pressure changes by +2.92 and −2.67 GPa, which is a bulk modulus of 140 GPa. Each 1% of volume changes a by 0.35% and c by 0.30%.", "The integral of the spin density's size, which is 0.38 μB per atom, changes by −2.90% when squeezed and by +2.85% when stretched, so d ln m/d ln V is 1.44. The net moment changes by −0.067 and +0.063 μB per formula unit.", "The remaining notes are on the crystal's structure and ground state.", "DFT often gives a metal weak moments that the real one lacks, so this one's may not be real."]}, "run_times": {"this_property": ["r²SCAN relaxation in a fixed cell, 5 runs (12 atoms, 500 k-points, spin-polarised): from 17 s (1 step) to 32 s (3 steps) on 16 vCPUs (AMD EPYC), summing to 2.1 min."]}}